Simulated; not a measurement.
{"material": "amorphous Al₂Mg₂O₅ on Ge", "family": "amorphous insulators on silicon, germanium and other cubic channels", "design": {"channel": "Ge", "host": "Mg", "guest": "Al", "share": 0.5, "nitrogen": 0}, "what": "one cell of amorphous Al₂Mg₂O₅", "formula": "Al28Mg28O70", "method": "Quenched from the melt with the learned potential PET-MAD, which also gave the vibrations, and relaxed with its cell in r²SCAN (our DFT code). The gap with vibrations is from one snapshot, so its difference from the gap at rest is noisy. A gap is at Γ. It passes over one filled level for every 20 anions, and up to as many empty ones that are spread over fewer than ten atoms. The optical permittivity is from r²SCAN in VASP.", "check_against_measurements": {"summary": "This method failed its check, against internal photoemission from one group on 12 channels and photoemission from seven groups on silicon. Between channels, a change in the insulator's conduction edge over the channel's valence edge was 0.68 eV off (root mean square), where 0.5 was allowed and predicting no change gives 0.70. A change of insulator was 0.69 eV off for electrons, against 0.64, and 0.87 for holes, against 0.92. Without silica, both were about twice as far off as predicting no change. Against internal photoemission, the conduction edges of insulators other than silica lay 0.5 eV too low on silicon, on average, and 0.5 eV too high on germanium. Barriers for holes were 0.7 eV too high on average, and Al₂O₃'s and HfO₂'s on silicon 0.9 to 2.3 eV too high. Nine of the alloy channels weren't compared, SiGe among them. The channel's gap, which the barrier for electrons subtracts, is unchecked, as are the density, the permittivity and the bonds.", "properties": {}}, "caveats": ["By our own rule, a cell is partly crystallised if its cations' strongest Bragg peak is over half a perfect crystal's. Glassy ones have 0.15 to 0.4 of it, and some lie between.", "The hybrid's gaps of these glasses can miss those of real films by about 2 eV either way. Silica's is 9.9 eV against a measured 8.9 (Afanas'ev and Stesmans, 2000)."], "quench_ps": 14.7, "partly_crystallised": false, "density_g_cm3": 2.804, "optical_permittivity_zz": 2.65, "gap_ev": {"r2scan": 3.911, "hse06": 4.979, "dielectric_dependent_pbe0": 6.955, "dielectric_dependent_pbe0_with_vibrations": 6.565}, "cations": {"Al": {"anions_around": 4.107, "median_bond_angstrom": 1.77}, "Mg": {"anions_around": 4.643, "median_bond_angstrom": 2.029}}, "largest_force_left_ev_angstrom": 0.03, "structure_from_learned_potential": {"lattice_angstrom": [[11.466, 0.0, 0.0], [0.0, 11.466, 0.0], [0.0, 0.0, 11.466]], "sites_fractional": [["O", 0.3657, 0.0358, 0.9781], ["Mg", 0.3075, 0.4887, 0.851], ["O", 0.4696, 0.4716, 0.9101], ["Al", 0.8677, 0.0816, 0.7422], ["O", 0.7685, 0.1913, 0.7019], ["O", 0.9174, 0.6797, 0.8644], ["O", 0.1411, 0.6561, 0.4823], ["O", 0.6153, 0.5985, 0.5273], ["Al", 0.8922, 0.9456, 0.5671], ["Al", 0.7301, 0.0184, 0.3371], ["O", 0.8079, 0.2693, 0.067], ["O", 0.5691, 0.6328, 0.7662], ["O", 0.8699, 0.514, 0.1015], ["O", 0.5296, 0.8991, 0.0833], ["Mg", 0.8602, 0.2182, 0.2281], ["O", 0.0776, 0.2884, 0.0222], ["Al", 0.7121, 0.5086, 0.1129], ["O", 0.3957, 0.5143, 0.3915], ["Al", 0.8544, 0.93, 0.1082], ["Al", 0.8354, 0.1325, 0.0063], ["Al", 0.2141, 0.0007, 0.962], ["Mg", 0.5889, 0.9855, 0.5281], ["Mg", 0.491, 0.6489, 0.4331], ["Mg", 0.4198, 0.7537, 0.1389], ["Al", 0.5419, 0.6075, 0.9159], ["Al", 0.2268, 0.3272, 0.0492], ["O", 0.433, 0.7101, 0.9632], ["Al", 0.3178, 0.1005, 0.4858], ["Mg", 0.9688, 0.646, 0.5318], ["Al", 0.7061, 0.7166, 0.5486], ["O", 0.7368, 0.8042, 0.0991], ["O", 0.6052, 0.4005, 0.1023], ["O", 0.825, 0.9257, 0.2618], ["O", 0.1606, 0.0819, 0.841], ["Al", 0.353, 0.8539, 0.5983], ["O", 0.6754, 0.5973, 0.9937], ["O", 0.5357, 0.2171, 0.9912], ["O", 0.2432, 0.6463, 0.8132], ["O", 0.616, 0.8318, 0.6093], ["Al", 0.4149, 0.1681, 0.9154], ["Mg", 0.1919, 0.6328, 0.6515], ["O", 0.2126, 0.1148, 0.5918], ["O", 0.0389, 0.5358, 0.6516], ["O", 0.9225, 0.0782, 0.1215], ["Al", 0.8231, 0.406, 0.5136], ["Al", 0.3711, 0.2194, 0.2897], ["Mg", 0.2655, 0.6268, 0.369], ["Mg", 0.8364, 0.6952, 0.0137], ["O", 0.95, 0.8406, 0.0349], ["Mg", 0.9027, 0.5471, 0.7541], ["O", 0.1148, 0.8886, 0.3209], ["O", 0.745, 0.0097, 0.0096], ["O", 0.3473, 0.9062, 0.2115], ["Mg", 0.9257, 0.379, 0.0117], ["O", 0.6566, 0.8308, 0.8575], ["Mg", 0.5953, 0.2287, 0.1696], ["O", 0.2517, 0.2993, 0.2108], ["O", 0.5985, 0.9444, 0.3578], ["Mg", 0.2602, 0.2006, 0.7416], ["Mg", 0.6068, 0.4955, 0.6606], ["O", 0.0762, 0.634, 0.0701], ["Mg", 0.068, 0.1598, 0.1404], ["Al", 0.9889, 0.5772, 0.1808], ["Mg", 0.767, 0.1888, 0.5227], ["O", 0.2507, 0.4729, 0.0201], ["O", 0.8261, 0.689, 0.6398], ["O", 0.5127, 0.7289, 0.2824], ["O", 0.1111, 0.2897, 0.7047], ["Al", 0.6526, 0.8864, 0.9995], ["O", 0.4077, 0.9774, 0.5191], ["O", 0.4112, 0.825, 0.7423], ["O", 0.3817, 0.2363, 0.4521], ["O", 0.5942, 0.1536, 0.539], ["O", 0.2033, 0.8575, 0.6287], ["O", 0.7485, 0.7449, 0.4037], ["Mg", 0.8151, 0.7869, 0.7793], ["O", 0.9133, 0.1333, 0.8755], ["O", 0.6448, 0.3473, 0.8209], ["O", 0.5102, 0.3094, 0.3058], ["Al", 0.203, 0.5694, 0.1239], ["Al", 0.5545, 0.2845, 0.4605], ["O", 0.8304, 0.9375, 0.7102], ["O", 0.1732, 0.0344, 0.1087], ["Al", 0.5671, 0.3616, 0.9539], ["O", 0.7018, 0.3377, 0.4515], ["O", 0.8744, 0.5288, 0.4422], ["O", 0.9164, 0.6738, 0.2679], ["O", 0.7815, 0.4446, 0.6605], ["Mg", 0.5624, 0.2339, 0.6943], ["Al", 0.4275, 0.0029, 0.1172], ["Al", 0.7948, 0.612, 0.3446], ["O", 0.2653, 0.0897, 0.3389], ["Mg", 0.1355, 0.9984, 0.6925], ["Al", 0.2126, 0.9733, 0.2461], ["Al", 0.1277, 0.4155, 0.6173], ["Al", 0.1273, 0.3541, 0.3122], ["O", 0.9091, 0.3814, 0.8451], ["O", 0.5114, 0.3678, 0.5909], ["O", 0.6856, 0.5503, 0.2575], ["Mg", 0.9503, 0.832, 0.3256], ["Al", 0.3239, 0.763, 0.8645], ["O", 0.3651, 0.7584, 0.4767], ["O", 0.4265, 0.1653, 0.7645], ["Al", 0.5621, 0.7844, 0.7457], ["O", 0.2965, 0.2681, 0.9261], ["O", 0.9673, 0.8336, 0.5004], ["Mg", 0.0622, 0.7511, 0.9471], ["Mg", 0.0591, 0.2046, 0.5545], ["O", 0.1529, 0.3604, 0.4676], ["Al", 0.7872, 0.3323, 0.767], ["Mg", 0.0489, 0.2382, 0.8555], ["O", 0.2115, 0.8511, 0.926], ["O", 0.9831, 0.0621, 0.6305], ["Mg", 0.6628, 0.8057, 0.2598], ["Mg", 0.3564, 0.4048, 0.5201], ["O", 0.7892, 0.0216, 0.4819], ["O", 0.2947, 0.6541, 0.2015], ["Mg", 0.4416, 0.8732, 0.3568], ["Mg", 0.1371, 0.8238, 0.4754], ["Mg", 0.5226, 0.4735, 0.2707], ["O", 0.2688, 0.466, 0.6582], ["O", 0.7163, 0.1543, 0.2759], ["O", 0.1091, 0.4934, 0.2391], ["O", 0.4499, 0.1297, 0.1929], ["O", 0.0176, 0.2585, 0.2704], ["O", 0.9142, 0.284, 0.5226]]}, "structure_after_r2scan": {"lattice_angstrom": [[11.756, 0.179, -0.217], [0.179, 11.756, -0.029], [-0.217, -0.029, 10.959]], "sites_fractional": [["O", 0.367, 0.0339, 0.9702], ["Mg", 0.3103, 0.4838, 0.8539], ["O", 0.4724, 0.4679, 0.9099], ["Al", 0.8773, 0.0856, 0.735], ["O", 0.7875, 0.2001, 0.6898], ["O", 0.9108, 0.6927, 0.8733], ["O", 0.1425, 0.6599, 0.4886], ["O", 0.6162, 0.5878, 0.5118], ["Al", 0.8949, 0.9441, 0.558], ["Al", 0.7251, 0.0152, 0.3374], ["O", 0.834, 0.2666, 0.0884], ["O", 0.5657, 0.6306, 0.7646], ["O", 0.8675, 0.515, 0.1021], ["O", 0.5532, 0.917, 0.0878], ["Mg", 0.8722, 0.2199, 0.2673], ["O", 0.08, 0.2858, 0.0271], ["Al", 0.7129, 0.4925, 0.1144], ["O", 0.396, 0.5273, 0.4206], ["Al", 0.8571, 0.9316, 0.1127], ["Al", 0.8451, 0.1339, 0.0173], ["Al", 0.2186, 0.9999, 0.9542], ["Mg", 0.5921, 0.9868, 0.5329], ["Mg", 0.4827, 0.6657, 0.4423], ["Mg", 0.404, 0.7425, 0.1479], ["Al", 0.5354, 0.6022, 0.9189], ["Al", 0.2244, 0.3238, 0.0485], ["O", 0.4355, 0.7091, 0.9709], ["Al", 0.3188, 0.103, 0.488], ["Mg", 0.9704, 0.6488, 0.5197], ["Al", 0.7021, 0.7069, 0.5387], ["O", 0.7489, 0.8073, 0.0848], ["O", 0.6299, 0.3767, 0.093], ["O", 0.8193, 0.9236, 0.2671], ["O", 0.1587, 0.0861, 0.8348], ["Al", 0.3483, 0.8648, 0.6006], ["O", 0.6685, 0.5889, 0.9986], ["O", 0.5317, 0.2144, 0.9724], ["O", 0.2603, 0.643, 0.8109], ["O", 0.6052, 0.8168, 0.5958], ["Al", 0.4064, 0.1659, 0.9079], ["Mg", 0.1879, 0.6178, 0.6572], ["O", 0.2031, 0.1265, 0.5765], ["O", 0.0369, 0.5368, 0.654], ["O", 0.9265, 0.0711, 0.1378], ["Al", 0.8098, 0.4056, 0.4994], ["Al", 0.3735, 0.2194, 0.2867], ["Mg", 0.2688, 0.6354, 0.3801], ["Mg", 0.8146, 0.6743, 0.0098], ["O", 0.9745, 0.8432, 0.0953], ["Mg", 0.8991, 0.5531, 0.7517], ["O", 0.1315, 0.8922, 0.3195], ["O", 0.7585, 0.0122, 0.0024], ["O", 0.3542, 0.9076, 0.1988], ["Mg", 0.9317, 0.3757, 0.0222], ["O", 0.6569, 0.8377, 0.8445], ["Mg", 0.5945, 0.2319, 0.1813], ["O", 0.2548, 0.3, 0.2128], ["O", 0.5938, 0.9519, 0.3535], ["Mg", 0.2466, 0.2104, 0.7336], ["Mg", 0.6068, 0.4898, 0.6581], ["O", 0.0729, 0.6254, 0.0653], ["Mg", 0.0659, 0.153, 0.1415], ["Al", 0.9895, 0.5742, 0.1792], ["Mg", 0.752, 0.1887, 0.5057], ["O", 0.2474, 0.4655, 0.0185], ["O", 0.8225, 0.6871, 0.6362], ["O", 0.5105, 0.739, 0.2867], ["O", 0.0876, 0.2863, 0.6944], ["Al", 0.6621, 0.8976, 0.9905], ["O", 0.4107, 0.9826, 0.527], ["O", 0.4117, 0.8239, 0.7457], ["O", 0.3791, 0.2357, 0.4563], ["O", 0.5909, 0.1556, 0.5467], ["O", 0.205, 0.8778, 0.6294], ["O", 0.7405, 0.7399, 0.3922], ["Mg", 0.8134, 0.795, 0.7728], ["O", 0.9184, 0.1345, 0.8798], ["O", 0.6487, 0.3453, 0.8133], ["O", 0.5015, 0.3152, 0.3094], ["Al", 0.1982, 0.5608, 0.124], ["Al", 0.5368, 0.2788, 0.4685], ["O", 0.8514, 0.9399, 0.7139], ["O", 0.1749, 0.0371, 0.1013], ["Al", 0.5693, 0.3543, 0.9474], ["O", 0.6752, 0.3525, 0.4524], ["O", 0.8704, 0.5256, 0.4407], ["O", 0.9283, 0.6699, 0.2772], ["O", 0.783, 0.4441, 0.6545], ["Mg", 0.5498, 0.2357, 0.7039], ["Al", 0.4377, 0.004, 0.1146], ["Al", 0.8011, 0.616, 0.3355], ["O", 0.28, 0.0871, 0.3312], ["Mg", 0.1312, 0.0151, 0.6768], ["Al", 0.2221, 0.9738, 0.2404], ["Al", 0.1183, 0.4122, 0.6218], ["Al", 0.1344, 0.3483, 0.3097], ["O", 0.9058, 0.3864, 0.8502], ["O", 0.5024, 0.369, 0.5982], ["O", 0.6932, 0.5403, 0.261], ["Mg", 0.9742, 0.8339, 0.2873], ["Al", 0.3245, 0.763, 0.8658], ["O", 0.3565, 0.7721, 0.4736], ["O", 0.4104, 0.1675, 0.7496], ["Al", 0.5579, 0.7784, 0.7414], ["O", 0.2904, 0.2645, 0.9221], ["O", 0.9687, 0.8337, 0.4887], ["Mg", 0.0529, 0.7629, 0.9704], ["Mg", 0.0461, 0.2094, 0.5197], ["O", 0.1517, 0.3678, 0.4692], ["Al", 0.7902, 0.3342, 0.7644], ["Mg", 0.045, 0.2361, 0.8555], ["O", 0.2126, 0.8503, 0.9273], ["O", 0.9791, 0.0669, 0.6102], ["Mg", 0.6529, 0.8143, 0.2475], ["Mg", 0.3474, 0.4065, 0.5288], ["O", 0.7742, 0.0161, 0.4929], ["O", 0.2818, 0.6512, 0.2049], ["Mg", 0.4427, 0.8826, 0.3589], ["Mg", 0.1363, 0.8249, 0.4785], ["Mg", 0.5702, 0.4713, 0.36], ["O", 0.2575, 0.4475, 0.6757], ["O", 0.7212, 0.1573, 0.2946], ["O", 0.104, 0.4801, 0.2313], ["O", 0.4553, 0.1333, 0.1885], ["O", 0.0402, 0.2377, 0.2918], ["O", 0.8893, 0.2779, 0.468]]}, "run_times": ["r²SCAN and HSE06 on the channel's crystal in our DFT code (8 atoms): 44 s on 16 vCPUs (Intel Xeon).", "melt, quench and vibrations of the glass with PET-MAD, 6 runs (126 atoms): 1,269 to 2,663 s each on 4 vCPUs (AMD EPYC, Intel Xeon).", "r²SCAN relaxation of the glass in our DFT code, 6 runs (126 atoms): 90 to 244 s each on 16 vCPUs (AMD EPYC, Intel Xeon).", "levels of the glass in our DFT code, once with HSE06 and twice with dielectric-dependent PBE0, 6 runs (126 atoms): 185 to 324 s each on 16 vCPUs (AMD EPYC).", "melt and quench of the insulator on the channel with PET-MAD, 10 runs (257 atoms): 629 to 1,171 s each on 16 vCPUs (AMD EPYC, Intel Xeon).", "r²SCAN relaxation of the stack in our DFT code, 10 runs (257 atoms): 228 to 508 s each on 16 vCPUs (AMD EPYC, Intel Xeon)."]}